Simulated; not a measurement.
{"formula": "Ni3Sb(PO4)4", "space_group": "Pm", "property": "magnetic ground state among collinear orders", "method": {"name": "r²SCAN+U (U = 2.4 eV on Ni)", "program": "dft", "known_error": "On oxides and halides with a U in our tests, it told rightly whether a magnet has a net moment or is an antiferromagnet in 158 of 184, missed measured ordered moments by 0.3 μB on average, and gave an order to 10 of 11 that really have none. Its competing phases and elements may have used one too. Put on one zero, their energies agreed within 0.13 meV per atom in nine of ten, but about one magnetic run in fifty ended in another state."}, "notes": ["The moments are spins alone, and a site's is that within a sphere whose radius is about 0.4 of its atom's shortest bond.", "A label such as Ni1 counts that element's sites, in the structure's order.", "The values with spin–orbit coupling rest on a further run, with no atom moved and the spins started along c. All the others leave it out.", "The polarisation is averaged over about 0.1 eV."], "caution": "Some of these results are doubtful; see the notes after them.", "structure": {"cell": {"a": 4.767, "b": 5.727, "c": 9.745, "beta": 89.77}, "sites": [["Ni", "1a", 0, 0, 0], ["Ni", "1a", 0.3675, 0, 0.5079], ["Ni", "1b", 0.5054, 0.5, 0.9661], ["Sb", "1b", 0.8776, 0.5, 0.4506], ["P", "1a", 0.56, 0, 0.8245], ["P", "1a", 0.834, 0, 0.3103], ["P", "1b", 0.0584, 0.5, 0.1368], ["P", "1b", 0.3034, 0.5, 0.6464], ["O", "1a", 0.1396, 0, 0.3421], ["O", "1a", 0.2417, 0, 0.8429], ["O", "1a", 0.6057, 0, 0.6691], ["O", "1a", 0.7547, 0, 0.1634], ["O", "1b", 0.1372, 0.5, 0.2979], ["O", "1b", 0.2641, 0.5, 0.7954], ["O", "1b", 0.6167, 0.5, 0.6054], ["O", "1b", 0.7453, 0.5, 0.133], ["O", "2c", 0.1455, 0.2966, 0.5658], ["O", "2c", 0.2085, 0.29, 0.0701], ["O", "2c", 0.6792, 0.211, 0.3915], ["O", "2c", 0.7092, 0.21, 0.8948]], "relaxed_in": "r²SCAN+U (U = 2.4 eV on Ni)", "starting_structure": "a calculated one from the Alexandria database"}, "values": {"magnetic_order": "ferromagnetic", "kind_of_order_is_decided_in_this_method": false, "net_moment_μB_per_formula_unit": 5.0, "magnetisation_T": 0.22, "site_moments_μB": {"Ni1": 1.48, "Ni2": 1.7, "Ni3": 1.64, "O2": -0.11, "O3": -0.05}, "spin_polarisation_at_fermi_level_percent": 100, "whole_band_gap_of_the_insulating_spin_eV": 1.96, "with_spin_orbit": {"sizes_of_spin_moments_μB": {"Ni": {"from": 1.47, "to": 1.7}}, "net_spin_moment_μB_per_formula_unit": 5.0}, "without_it_on_the_same_k_points": {"sizes_of_spin_moments_μB": {"Ni": {"from": 1.48, "to": 1.7}}, "net_spin_moment_μB_per_formula_unit": 5.0}, "list_of_orders": [{"order": "parallel spins", "energy_meV_per_magnetic_atom": 0}, {"order": "spins opposed in none of the Ni1–Ni3 pairs at 3.73 Å, none of the Ni1–Ni2 pairs at 5.10 Å and all at 5.26 Å", "energy_meV_per_magnetic_atom": 0.1}, {"order": "spins opposed in none of the Ni1–Ni3 pairs at 3.73 Å, all of the Ni1–Ni2 pairs at 5.10 Å and none at 5.26 Å", "energy_meV_per_magnetic_atom": 2.8}, {"order": "spins opposed in all of the Ni1–Ni3 pairs at 3.73 Å, none of the Ni1–Ni2 pairs at 5.10 Å and none at 5.26 Å", "energy_meV_per_magnetic_atom": 9.1}]}, "ground_state": {"method": "r²SCAN+U", "program": "dft", "energy_above_hull_meV_per_atom": 101}, "notes_on_the_results": {"notes": ["By their coarse meshes of k-points, the list's energies can be several meV off.", "The magnetic order is undecided, since the lowest states are too close to rank with confidence. One of them has opposed spins and no net moment, and the values are for another.", "This is the lowest state found from 26 collinear starts. The list's distances and energies, per Ni, are from rougher runs with fewer k-points, on the structure relaxed from parallel spins. With the full k-points, and relaxed only where that promised a gain, the best other state lies 0.1 meV per Ni higher. The list leaves out further states, from +2.9 up.", "The electrons with a U may settle in several states, and this is the lowest that a search found in this cell.", "It is a half-metal, with its gap in the minority spin.", "The crystal comes out as a metal with its U, which suits insulators: a U favours moments, and an order of charges or orbitals that would open a gap can be missed."]}}